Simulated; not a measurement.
{"material": "amorphous Mg₁O₀.₆₁N₀.₂₆ on monolayer WSe₂", "family": "amorphous insulators on monolayer channels", "design": {"channel": "WSe2", "host": "Mg", "guest": null, "share": 0.3, "nitrogen": 0.3}, "what": "one periodic stack of amorphous Mg₁O₀.₆₁N₀.₂₆ and monolayer WSe₂, with two interfaces", "formula": "Mg88W12H8N24O56Se24", "method": "A stack is periodic, with one perfect trigonal prismatic sheet of 12 formula units between the two faces of a film of the insulator. The film was melted and quenched alone by the learned potential PET-MAD, with every mass set to 25 u, and four hydrogens on each face, which extra anions balance (two H₂O in an oxide). Restraints kept it within 21 Å, the anions apart, and each hydrogen on an anion near its face. That potential, with D3's dispersion, laid the sheet on the film and set the stack's height. Then r²SCAN+rVV10 relaxed its atoms for up to about eight steps at Γ, and r²SCAN at one other k-point lined up the sheet and the film's middle by the potentials at their atoms. The insulator's edges are medians over 6 cells of the glass alone, which PET-MAD quenched and r²SCAN relaxed. They are from PBE0 with 1/ε∞ of exact exchange, in one snapshot of PET-MAD's zero-point and 300 K vibrations. The sheet is cut from the 2H crystal, as r²SCAN+rVV10 relaxes that. Its edges are the free sheet's in HSE06, each moved as spin–orbit coupling moves r²SCAN's. The code is our DFT code, but for the crystal, the spin–orbit shifts and the glass's ε∞, which are VASP's.", "check_against_measurements": {"summary": "This method failed its check, against 20 barriers for holes by photoemission on MoS₂ and WS₂ of one or more layers. A change of insulator was 1.31 eV off (root mean square), where 0.5 was allowed and predicting no change gives 1.28. The values were 1.0 eV off, and the worst, one each of TiO₂ and ZnO, 2.5 eV. Three changes of channel on silica were 0.95 eV off, against 0.57. Six conduction edges by internal photoemission were from 0.4 eV too low to 1.4 eV too high. These figures are from before hydrogen was tethered to the anions in the melt. The channel's gap, which the barrier for electrons subtracts, is unchecked, as are the density, the permittivity and the bonds.", "properties": {}}, "caveats": ["The barriers rest on the dipoles of the film's faces, which the potential and the assumed amount of hydrogen set, and the standard errors leave that out. The potential feels no long-range field, and nothing keeps a film unpolarised. So a stack's barriers are for the film's middle, between faces whose own can differ by 2 eV. An insulator that is grown on a sheet may meet it quite differently, and its screening of the sheet's gap isn't included.", "A stack has a gap if r²SCAN gives it over 0.3 eV at its one k-point. The others are averaged in, and the mean is unsound if they are the majority.", "By our own rule, a cell is partly crystallised if its cations' strongest Bragg peak is over half a perfect crystal's. Glassy ones have 0.15 to 0.4 of it, and some lie between.", "The hybrid's gaps of these glasses can miss those of real films by about 2 eV either way. Silica's is 9.9 eV against a measured 8.9 (Afanas'ev and Stesmans, 2000).", "The quick quench leaves defects in some films, such as molecules of water, or silicon with under four anions."], "this_stack": {"electron_barrier_ev": 1.82, "hole_barrier_ev": -0.328, "r2scan_gap_at_one_k_point_ev": 0.444}, "mean_of_all_stacks": {"electron_barrier_ev": 1.495, "hole_barrier_ev": -0.004, "percent_with_a_gap": 75.0}, "partly_crystallised": false, "strongest_bragg_peak_of_the_cations": 0.187, "closest_pair_across_without_hydrogen": {"atoms": "Se–Mg", "angstrom": 2.72}, "hydrogens_on_no_anion": 0, "oxygens_with_two_or_more_hydrogens": 0, "quench_ps": 15.9, "structure_from_learned_potential": {"lattice_angstrom": [[11.424, 0.0, 0.0], [-5.712, 9.894, 0.0], [0.0, 0.0, 27.178]], "sites_fractional": [["W", 0.1724, 0.6783, 0.0543], ["Se", 0.8402, 0.3464, 0.9924], ["Se", 0.8396, 0.3446, 0.114], ["W", 0.3384, 0.011, 0.0536], ["Se", 0.0061, 0.6777, 0.9928], ["Se", 0.0059, 0.6793, 0.1156], ["W", 0.1709, 0.1774, 0.0538], ["Se", 0.8397, 0.845, 0.9919], ["Se", 0.8389, 0.8473, 0.1124], ["W", 0.3385, 0.5135, 0.0549], ["Se", 0.0072, 0.1797, 0.9911], ["Se", 0.0056, 0.178, 0.1143], ["W", 0.5058, 0.8458, 0.0536], ["Se", 0.1731, 0.5127, 0.9928], ["Se", 0.1708, 0.5109, 0.1159], ["W", 0.5085, 0.346, 0.0548], ["Se", 0.1713, 0.0101, 0.9931], ["Se", 0.1719, 0.0114, 0.115], ["W", 0.6727, 0.6782, 0.0531], ["Se", 0.3411, 0.3482, 0.9958], ["Se", 0.3388, 0.3446, 0.1156], ["W", 0.8398, 0.0144, 0.0524], ["Se", 0.5049, 0.6779, 0.9929], ["Se", 0.5074, 0.6792, 0.1145], ["W", 0.6721, 0.1789, 0.0529], ["Se", 0.3387, 0.8446, 0.9928], ["Se", 0.3396, 0.8457, 0.1151], ["W", 0.84, 0.5127, 0.0541], ["Se", 0.5046, 0.179, 0.9924], ["Se", 0.5049, 0.1764, 0.1146], ["W", 0.0058, 0.8444, 0.0535], ["Se", 0.6734, 0.511, 0.9925], ["Se", 0.6746, 0.5142, 0.1153], ["W", 0.0067, 0.3448, 0.0534], ["Se", 0.6714, 0.012, 0.9915], ["Se", 0.6732, 0.0135, 0.114], ["O", 0.0415, 0.1632, 0.8349], ["O", 0.8005, 0.0136, 0.3045], ["Mg", 0.9858, 0.2171, 0.4998], ["O", 0.0393, 0.8762, 0.4403], ["Mg", 0.6356, 0.7162, 0.2256], ["N", 0.2509, 0.3164, 0.6361], ["O", 0.8725, 0.2624, 0.454], ["Mg", 0.1876, 0.4153, 0.3227], ["Mg", 0.4231, 0.2144, 0.8312], ["N", 0.57, 0.0303, 0.4042], ["Mg", 0.4425, 0.8464, 0.3722], ["Mg", 0.234, 0.6666, 0.4186], ["Mg", 0.5098, 0.8812, 0.4667], ["N", 0.1515, 0.5164, 0.5932], ["O", 0.8741, 0.4814, 0.733], ["Mg", 0.6711, 0.6662, 0.5508], ["O", 0.7148, 0.6999, 0.3594], ["Mg", 0.2834, 0.9007, 0.7506], ["Mg", 0.4246, 0.9963, 0.6636], ["Mg", 0.376, 0.6955, 0.7386], ["Mg", 0.9422, 0.6375, 0.5782], ["N", 0.6151, 0.2731, 0.7895], ["Mg", 0.5518, 0.2495, 0.2692], ["O", 0.3157, 0.1816, 0.5262], ["O", 0.4387, 0.8813, 0.7164], ["O", 0.1645, 0.4753, 0.3892], ["O", 0.6197, 0.1169, 0.2801], ["Mg", 0.4685, 0.228, 0.7339], ["N", 0.3026, 0.054, 0.7031], ["N", 0.5331, 0.8158, 0.2231], ["O", 0.0206, 0.3889, 0.2895], ["Mg", 0.259, 0.5937, 0.847], ["Mg", 0.8151, 0.4119, 0.4691], ["Mg", 0.8467, 0.2096, 0.2941], ["Mg", 0.6788, 0.1641, 0.8275], ["Mg", 0.3805, 0.3935, 0.2614], ["O", 0.5349, 0.3907, 0.8686], ["Mg", 0.6893, 0.3805, 0.5602], ["Mg", 0.1247, 0.5339, 0.5192], ["N", 0.5814, 0.4097, 0.6907], ["N", 0.0188, 0.6773, 0.6473], ["Mg", 0.0612, 0.1727, 0.5984], ["Mg", 0.4071, 0.4181, 0.7043], ["Mg", 0.2576, 0.8314, 0.5372], ["O", 0.7416, 0.5644, 0.5825], ["O", 0.7024, 0.8833, 0.7747], ["O", 0.5579, 0.9861, 0.863], ["N", 0.0468, 0.0009, 0.625], ["Mg", 0.4176, 0.3124, 0.3719], ["O", 0.7885, 0.0209, 0.677], ["O", 0.1822, 0.6928, 0.4833], ["O", 0.9146, 0.0184, 0.4006], ["O", 0.8691, 0.1892, 0.221], ["Mg", 0.2052, 0.328, 0.809], ["Mg", 0.9552, 0.7762, 0.273], ["O", 0.8759, 0.5961, 0.8554], ["O", 0.4756, 0.5612, 0.5415], ["Mg", 0.1773, 0.1233, 0.2896], ["Mg", 0.946, 0.2653, 0.8302], ["Mg", 0.1705, 0.1175, 0.6768], ["Mg", 0.955, 0.9014, 0.5637], ["N", 0.5941, 0.345, 0.3368], ["Mg", 0.7131, 0.5758, 0.6518], ["Mg", 0.983, 0.5113, 0.8659], ["Mg", 0.0163, 0.7084, 0.4797], ["O", 0.3068, 0.1422, 0.4184], ["Mg", 0.4841, 0.4883, 0.8064], ["Mg", 0.364, 0.2577, 0.5947], ["Mg", 0.1513, 0.0158, 0.4995], ["Mg", 0.6167, 0.1771, 0.3541], ["O", 0.7688, 0.8404, 0.5839], ["O", 0.3605, 0.197, 0.2516], ["N", 0.8601, 0.5728, 0.2852], ["Mg", 0.6729, 0.5503, 0.3123], ["Mg", 0.1147, 0.0445, 0.8611], ["Mg", 0.6094, 0.9333, 0.2835], ["Mg", 0.8523, 0.9015, 0.6532], ["Mg", 0.6654, 0.7116, 0.7436], ["Mg", 0.7009, 0.1791, 0.2095], ["O", 0.6366, 0.1467, 0.6857], ["Mg", 0.7823, 0.9967, 0.5491], ["O", 0.0978, 0.7397, 0.7631], ["Mg", 0.7107, 0.5866, 0.4209], ["O", 0.3354, 0.4758, 0.8531], ["Mg", 0.3385, 0.8758, 0.8509], ["Mg", 0.7104, 0.414, 0.8509], ["Mg", 0.9332, 0.1558, 0.7189], ["Mg", 0.8004, 0.1768, 0.6391], ["Mg", 0.6998, 0.4678, 0.7523], ["Mg", 0.8539, 0.9006, 0.3419], ["N", 0.0688, 0.9252, 0.3253], ["O", 0.7977, 0.36, 0.618], ["Mg", 0.0759, 0.3221, 0.2309], ["Mg", 0.9372, 0.4786, 0.6661], ["N", 0.8978, 0.5595, 0.4136], ["Mg", 0.2101, 0.0884, 0.7656], ["Mg", 0.5254, 0.6617, 0.374], ["Mg", 0.3667, 0.0023, 0.4238], ["N", 0.6198, 0.2884, 0.4928], ["N", 0.43, 0.7027, 0.4305], ["Mg", 0.8707, 0.8975, 0.4581], ["Mg", 0.5737, 0.8303, 0.8289], ["O", 0.8144, 0.1606, 0.7764], ["O", 0.9562, 0.8779, 0.836], ["O", 0.8278, 0.3194, 0.8638], ["O", 0.9277, 0.4991, 0.5275], ["Mg", 0.6655, 0.1423, 0.4709], ["Mg", 0.5234, 0.6257, 0.474], ["O", 0.7272, 0.7097, 0.4776], ["Mg", 0.7335, 0.5042, 0.224], ["Mg", 0.0598, 0.7763, 0.8307], ["N", 0.1984, 0.7369, 0.2587], ["Mg", 0.0698, 0.5537, 0.7552], ["Mg", 0.3884, 0.3894, 0.9009], ["Mg", 0.1101, 0.0325, 0.3932], ["O", 0.089, 0.1631, 0.2401], ["O", 0.3836, 0.7539, 0.8097], ["Mg", 0.9731, 0.3902, 0.4002], ["O", 0.515, 0.2256, 0.595], ["Mg", 0.8061, 0.444, 0.3471], ["O", 0.3087, 0.8715, 0.6098], ["Mg", 0.0411, 0.7628, 0.3836], ["Mg", 0.3577, 0.6866, 0.2601], ["O", 0.6581, 0.3189, 0.2102], ["Mg", 0.2026, 0.6815, 0.6388], ["O", 0.9606, 0.3154, 0.6834], ["Mg", 0.9055, 0.9903, 0.7946], ["Mg", 0.7645, 0.2779, 0.7391], ["O", 0.4685, 0.5927, 0.7393], ["O", 0.6939, 0.9872, 0.4889], ["N", 0.9017, 0.1868, 0.5725], ["O", 0.1704, 0.3927, 0.498], ["N", 0.3453, 0.2955, 0.773], ["Mg", 0.4426, 0.3015, 0.4704], ["Mg", 0.897, 0.0312, 0.2381], ["O", 0.2761, 0.3014, 0.3264], ["O", 0.0893, 0.4513, 0.8126], ["O", 0.578, 0.5303, 0.2493], ["O", 0.6484, 0.7494, 0.8737], ["O", 0.2745, 0.4841, 0.2555], ["Mg", 0.4612, 0.132, 0.5333], ["Mg", 0.1551, 0.4228, 0.6588], ["N", 0.072, 0.8259, 0.5433], ["N", 0.4747, 0.4667, 0.424], ["Mg", 0.291, 0.4652, 0.5653], ["Mg", 0.1362, 0.8809, 0.6212], ["Mg", 0.7895, 0.0945, 0.4], ["Mg", 0.946, 0.3767, 0.577], ["Mg", 0.6427, 0.9836, 0.7235], ["N", 0.2644, 0.9957, 0.8219], ["N", 0.8412, 0.8258, 0.2303], ["O", 0.6806, 0.5959, 0.7926], ["O", 0.801, 0.7355, 0.6944], ["Mg", 0.7869, 0.7047, 0.8482], ["Mg", 0.9648, 0.7176, 0.7119], ["Mg", 0.6239, 0.2893, 0.6514], ["O", 0.8183, 0.2712, 0.3584], ["O", 0.9827, 0.0347, 0.5101], ["Mg", 0.2238, 0.8724, 0.3116], ["O", 0.4069, 0.9686, 0.4958], ["N", 0.2536, 0.8277, 0.3791], ["O", 0.2727, 0.1907, 0.8955], ["Mg", 0.0271, 0.5579, 0.2731], ["N", 0.1677, 0.6962, 0.8765], ["O", 0.0425, 0.0768, 0.7376], ["O", 0.4852, 0.7585, 0.3206], ["Mg", 0.2869, 0.4602, 0.4369], ["O", 0.2033, 0.5815, 0.7029], ["H", 0.8828, 0.8263, 0.1969], ["H", 0.2051, 0.7665, 0.2229], ["H", 0.3377, 0.1649, 0.2183], ["H", 0.5273, 0.8484, 0.1891], ["H", 0.3064, 0.1502, 0.9184], ["H", 0.6187, 0.7316, 0.9073], ["H", 0.5864, 0.9978, 0.897], ["H", 0.1552, 0.7113, 0.9127]]}, "structure_after_r2scan": {"lattice_angstrom": [[11.424, 0.0, 0.0], [-5.712, 9.894, 0.0], [0.0, 0.0, 27.178]], "sites_fractional": [["W", 0.1513, 0.7026, 0.053], ["Se", 0.8181, 0.3707, 0.9907], ["Se", 0.8206, 0.3699, 0.1137], ["W", 0.3181, 0.0367, 0.0531], ["Se", 0.9847, 0.7034, 0.9915], ["Se", 0.9853, 0.7026, 0.1149], ["W", 0.1503, 0.2009, 0.0523], ["Se", 0.8191, 0.8705, 0.9913], ["Se", 0.8164, 0.8724, 0.1133], ["W", 0.3181, 0.5381, 0.053], ["Se", 0.9863, 0.2035, 0.9898], ["Se", 0.987, 0.2043, 0.1137], ["W", 0.4844, 0.8692, 0.053], ["Se", 0.1518, 0.5369, 0.991], ["Se", 0.1505, 0.5353, 0.1146], ["W", 0.4866, 0.3692, 0.0533], ["Se", 0.1486, 0.0321, 0.992], ["Se", 0.151, 0.0364, 0.1151], ["W", 0.651, 0.7035, 0.0525], ["Se", 0.3194, 0.3718, 0.9932], ["Se", 0.3174, 0.369, 0.1142], ["W", 0.8204, 0.0395, 0.052], ["Se", 0.4842, 0.7036, 0.9909], ["Se", 0.4838, 0.7014, 0.1138], ["W", 0.6508, 0.2051, 0.0527], ["Se", 0.3187, 0.8705, 0.9917], ["Se", 0.3182, 0.8696, 0.1147], ["W", 0.8192, 0.5367, 0.0529], ["Se", 0.4841, 0.203, 0.9911], ["Se", 0.4844, 0.2026, 0.115], ["W", 0.9838, 0.8686, 0.0536], ["Se", 0.6523, 0.5366, 0.9914], ["Se", 0.6529, 0.5374, 0.1146], ["W", 0.9856, 0.3693, 0.0518], ["Se", 0.6512, 0.0375, 0.9916], ["Se", 0.6526, 0.0384, 0.1137], ["O", 0.0442, 0.1612, 0.8374], ["O", 0.8039, 0.9953, 0.2986], ["Mg", 0.9937, 0.2161, 0.5005], ["O", 0.041, 0.8658, 0.4384], ["Mg", 0.6408, 0.7064, 0.2262], ["N", 0.2613, 0.3186, 0.6375], ["O", 0.8738, 0.2558, 0.4551], ["Mg", 0.1906, 0.4051, 0.3231], ["Mg", 0.4377, 0.2129, 0.8322], ["N", 0.5678, 0.0203, 0.4044], ["Mg", 0.4443, 0.8359, 0.3711], ["Mg", 0.2371, 0.6576, 0.4184], ["Mg", 0.5149, 0.8727, 0.4656], ["N", 0.1577, 0.5153, 0.5936], ["O", 0.8818, 0.4804, 0.7353], ["Mg", 0.677, 0.6653, 0.5514], ["O", 0.7157, 0.6882, 0.3585], ["Mg", 0.2929, 0.9019, 0.7518], ["Mg", 0.4289, 0.9987, 0.6643], ["Mg", 0.3815, 0.6969, 0.7374], ["Mg", 0.9471, 0.6359, 0.5775], ["N", 0.6233, 0.2742, 0.7919], ["Mg", 0.547, 0.2326, 0.2685], ["O", 0.3184, 0.173, 0.5259], ["O", 0.4452, 0.883, 0.717], ["O", 0.1657, 0.4647, 0.3892], ["O", 0.6216, 0.104, 0.2794], ["Mg", 0.4755, 0.2345, 0.7355], ["N", 0.3103, 0.0562, 0.7064], ["N", 0.5376, 0.8051, 0.2207], ["O", 0.0234, 0.3746, 0.2892], ["Mg", 0.266, 0.594, 0.8478], ["Mg", 0.8195, 0.4045, 0.4704], ["Mg", 0.8511, 0.1933, 0.2951], ["Mg", 0.6853, 0.1619, 0.8292], ["Mg", 0.383, 0.382, 0.2616], ["O", 0.541, 0.3531, 0.8844], ["Mg", 0.6911, 0.3777, 0.5613], ["Mg", 0.1315, 0.5313, 0.5195], ["N", 0.5947, 0.4138, 0.6927], ["N", 0.0192, 0.675, 0.6474], ["Mg", 0.0658, 0.1764, 0.6022], ["Mg", 0.4192, 0.4233, 0.6951], ["Mg", 0.2634, 0.8287, 0.5371], ["O", 0.747, 0.5625, 0.583], ["O", 0.7068, 0.8816, 0.7759], ["O", 0.5636, 0.9837, 0.8643], ["N", 0.0568, 0.0041, 0.6252], ["Mg", 0.4174, 0.2994, 0.3716], ["O", 0.7961, 0.0198, 0.6781], ["O", 0.1882, 0.6897, 0.483], ["O", 0.9142, 0.0073, 0.3992], ["O", 0.8722, 0.1797, 0.2191], ["Mg", 0.2107, 0.3215, 0.8129], ["Mg", 0.9549, 0.7636, 0.2709], ["O", 0.8767, 0.5912, 0.8573], ["O", 0.4816, 0.5624, 0.5414], ["Mg", 0.1761, 0.1096, 0.2866], ["Mg", 0.9521, 0.2651, 0.8313], ["Mg", 0.1762, 0.1145, 0.6795], ["Mg", 0.9649, 0.9061, 0.5629], ["N", 0.5927, 0.3308, 0.3352], ["Mg", 0.7363, 0.5782, 0.6535], ["Mg", 0.9894, 0.5113, 0.866], ["Mg", 0.0207, 0.7026, 0.4798], ["O", 0.3049, 0.1293, 0.419], ["Mg", 0.4763, 0.4953, 0.7961], ["Mg", 0.355, 0.2386, 0.5951], ["Mg", 0.1563, 0.0121, 0.4964], ["Mg", 0.6197, 0.1639, 0.3532], ["O", 0.7774, 0.8424, 0.583], ["O", 0.3604, 0.1873, 0.2492], ["N", 0.8614, 0.5602, 0.2846], ["Mg", 0.6714, 0.5359, 0.313], ["Mg", 0.1194, 0.0449, 0.8639], ["Mg", 0.6112, 0.9206, 0.2823], ["Mg", 0.8588, 0.9018, 0.6527], ["Mg", 0.6731, 0.7139, 0.7427], ["Mg", 0.7033, 0.1694, 0.2114], ["O", 0.6443, 0.1464, 0.687], ["Mg", 0.7895, 0.9959, 0.5463], ["O", 0.1064, 0.7426, 0.7649], ["Mg", 0.7146, 0.577, 0.421], ["O", 0.3486, 0.4806, 0.8522], ["Mg", 0.3459, 0.8762, 0.8529], ["Mg", 0.7152, 0.4045, 0.8568], ["Mg", 0.9395, 0.1552, 0.7201], ["Mg", 0.8051, 0.174, 0.6396], ["Mg", 0.7084, 0.4701, 0.7565], ["Mg", 0.8546, 0.8893, 0.3411], ["N", 0.0674, 0.9132, 0.3228], ["O", 0.8026, 0.3587, 0.6187], ["Mg", 0.0797, 0.3094, 0.231], ["Mg", 0.9428, 0.4767, 0.6676], ["N", 0.897, 0.5471, 0.4129], ["Mg", 0.2182, 0.0894, 0.7684], ["Mg", 0.5264, 0.6492, 0.3734], ["Mg", 0.3658, 0.9895, 0.4229], ["N", 0.6219, 0.2845, 0.4942], ["N", 0.4335, 0.6941, 0.4296], ["Mg", 0.8755, 0.8874, 0.4572], ["Mg", 0.5801, 0.8283, 0.8304], ["O", 0.821, 0.1606, 0.7778], ["O", 0.9604, 0.8765, 0.8383], ["O", 0.8353, 0.3154, 0.8677], ["O", 0.9347, 0.4975, 0.5274], ["Mg", 0.657, 0.1348, 0.4712], ["Mg", 0.5275, 0.617, 0.4733], ["O", 0.7306, 0.7016, 0.4769], ["Mg", 0.7315, 0.489, 0.2253], ["Mg", 0.0695, 0.7814, 0.8324], ["N", 0.1997, 0.7226, 0.2573], ["Mg", 0.076, 0.5552, 0.7568], ["Mg", 0.4029, 0.3911, 0.8984], ["Mg", 0.1104, 0.0214, 0.3913], ["O", 0.0915, 0.1482, 0.2345], ["O", 0.3903, 0.7532, 0.81], ["Mg", 0.9731, 0.3798, 0.4003], ["O", 0.5131, 0.2165, 0.5978], ["Mg", 0.8051, 0.4301, 0.347], ["O", 0.3125, 0.8716, 0.6104], ["Mg", 0.0397, 0.7485, 0.3827], ["Mg", 0.3596, 0.6744, 0.2583], ["O", 0.653, 0.3043, 0.2079], ["Mg", 0.2056, 0.6808, 0.6387], ["O", 0.9695, 0.3136, 0.6832], ["Mg", 0.91, 0.9891, 0.7962], ["Mg", 0.7681, 0.2769, 0.7407], ["O", 0.4746, 0.5943, 0.7337], ["O", 0.7035, 0.985, 0.4844], ["N", 0.9065, 0.1841, 0.5728], ["O", 0.1767, 0.3902, 0.4983], ["N", 0.3531, 0.2948, 0.7769], ["Mg", 0.4455, 0.2938, 0.4706], ["Mg", 0.8994, 0.0165, 0.2338], ["O", 0.2738, 0.286, 0.3253], ["O", 0.0947, 0.4524, 0.8149], ["O", 0.5794, 0.5203, 0.2494], ["O", 0.6561, 0.7509, 0.8767], ["O", 0.276, 0.471, 0.254], ["Mg", 0.4645, 0.1269, 0.5349], ["Mg", 0.1634, 0.4256, 0.6599], ["N", 0.0777, 0.8244, 0.5426], ["N", 0.4776, 0.4565, 0.4233], ["Mg", 0.2992, 0.4649, 0.5667], ["Mg", 0.1384, 0.8778, 0.6199], ["Mg", 0.7874, 0.0789, 0.4094], ["Mg", 0.9514, 0.3754, 0.5777], ["Mg", 0.6485, 0.9834, 0.7238], ["N", 0.2693, 0.9967, 0.8269], ["N", 0.8457, 0.8106, 0.2237], ["O", 0.6748, 0.5946, 0.7948], ["O", 0.8133, 0.74, 0.696], ["Mg", 0.7902, 0.7024, 0.8489], ["Mg", 0.9785, 0.7257, 0.7126], ["Mg", 0.629, 0.2877, 0.6526], ["O", 0.8199, 0.2594, 0.3579], ["O", 0.9867, 0.0307, 0.5073], ["Mg", 0.2229, 0.8586, 0.31], ["O", 0.4178, 0.9654, 0.4964], ["N", 0.2533, 0.8154, 0.3775], ["O", 0.2631, 0.1966, 0.9014], ["Mg", 0.0288, 0.5441, 0.2733], ["N", 0.1739, 0.695, 0.8784], ["O", 0.0491, 0.0765, 0.7402], ["O", 0.4872, 0.747, 0.3191], ["Mg", 0.2903, 0.4521, 0.4369], ["O", 0.2067, 0.5832, 0.7037], ["H", 0.8893, 0.807, 0.1913], ["H", 0.2044, 0.7515, 0.2214], ["H", 0.3383, 0.1584, 0.2154], ["H", 0.533, 0.8474, 0.1885], ["H", 0.3204, 0.1628, 0.9134], ["H", 0.6439, 0.7557, 0.9114], ["H", 0.5928, 0.9992, 0.8983], ["H", 0.1596, 0.7126, 0.9141]]}, "definitions": "The barrier for holes is the channel's valence edge less the insulator's, and that for electrons is the insulator's conduction edge less the channel's. By our own rule, the glass's valence edge passes over one filled level for every 20 anions, which in oxides usually puts it 0.2 to 0.7 eV under the highest, and with nitrogen can put it further. Its conduction edge passes over up to as many empty levels that are spread over fewer than ten atoms.", "run_times": ["r²SCAN and HSE06 on the channel in our DFT code, 2 runs (3 to 12 atoms): 24 to 45 s each on 16 vCPUs (AMD EPYC, Intel Xeon).", "melt, quench and vibrations of the glass with PET-MAD, 6 runs (140 atoms): 3,152 to 3,461 s each on 4 vCPUs (AMD EPYC).", "r²SCAN relaxation of the glass in our DFT code, 6 runs (140 atoms): 93 to 361 s each on 16 vCPUs (AMD EPYC).", "levels of the glass in our DFT code, once with HSE06 and twice with dielectric-dependent PBE0, 6 runs (140 atoms): 344 to 725 s each on 16 vCPUs (AMD EPYC, Intel Xeon).", "melt and quench of the film with PET-MAD, 16 runs (176 atoms): 1,293 to 3,544 s each on 4 vCPUs (AMD EPYC, Intel Xeon).", "relaxation of the sheet on the film with PET-MAD and D3, 16 runs (212 atoms): 464 to 1,231 s each on 4 vCPUs (AMD EPYC, Intel Xeon).", "r²SCAN+rVV10 relaxation of the stack in our DFT code, 16 runs (212 atoms): 99 to 237 s each on 16 vCPUs (AMD EPYC, Intel Xeon)."]}